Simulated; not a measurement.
{"formula": "LiH3As2O7", "space_group": "C2/m", "property": "lattice thermal conductivity", "of": {"temperature_K": 600}, "method": {"name": "the phonons' Boltzmann equation with three-phonon, four-phonon and isotope scattering, and wave-like tunnelling between branches, on forces from r²SCAN", "program": "The DFT code, phono3py 4.13 and FourPhonon 1.3, with our own scripts for the force constants", "known_error": "In our tests near 300 K, some in PBEsol, crystals that were too anharmonic for this method or had imaginary modes came out at 0.3 to 4 times the measured value."}, "notes": ["An element's sites are numbered in the order in which the structure lists them.", "Wavevectors q are in the reciprocal axes of the conventional cell.", "The remaining notes are on the crystal's structure and ground state.", "The gap in r²SCAN is typically 20 to 30% too narrow, by our tests."], "caution": "Some of these results are doubtful; see the notes after them.", "values": {"conductivity_W_per_m_K": null}, "structure": {"cell": {"a": 11.465, "b": 9.175, "c": 5.62, "beta": 115.52}, "sites": [["Li", "4g", 0, 0.1512, 0], ["H", "4i", 0.3121, 0, 0.6743], ["H", "8j", 0.1309, 0.1522, 0.5058], ["As", "4h", 0, 0.3472, 0.5], ["As", "4i", 0.2707, 0, 0.0443], ["O", "4i", 0.1336, 0, 0.0674], ["O", "4i", 0.2325, 0, 0.7106], ["O", "4i", 0.4233, 0, 0.5902], ["O", "8j", 0.0747, 0.2197, 0.3709], ["O", "8j", 0.1368, 0.346, 0.8389]], "relaxed_in": "r²SCAN", "starting_structure": "a measured one from the Crystallography Open Database"}, "ground_state": {"method": "r²SCAN", "program": "dft", "energy_above_hull_meV_per_atom": 0, "magnetic_order": "none"}, "notes_on_the_results": {"notes": ["The conductivity isn't settled, since the calculation gives its phonons a mean width of 28.6% of their frequencies, counting none as over 100%, which is too wide for the method, whose limit is 8%. That width may be the method's error, since the crystal has stiff bonds, with phonons up to 3577 cm⁻¹, and where such bonds swing, as in a molecular ion, this method can overstate four-phonon scattering. Without four-phonon scattering, whose calculated rates are unsure once they are so high, the mean width would be 3.6%. The fitted force constants give no imaginary phonon.", "The solution itself came to 1.48 W/(m K), as a mean over directions. That and the figures below may be far off, and count as no values. In our tests, crystals that were too anharmonic mostly came out at 0.4 to 0.9 times their measured conductivities, but CuI at 4 times. The force constants were fitted to the forces in 70 randomly displaced supercells, with Born charges found by perturbation theory with r²SCAN.", "By direction, the solution came to 1.45 W/(m K) along a, 1.33 along b and 1.37 along c, and its principal values are 1.22, 1.33 and 1.89. The lowest lies 28° from c.", "The heat capacity is 3.22 MJ/(m³ K). In displacements as large as classical thermal motion's, the cubic forces are 22% of the harmonic ones. The strongest bonds set that figure, which says little of a loosely held atom. Over all the modes, most of which carry little heat, the phonons' widths are on average 28.6% of their frequencies, and would be 3.6% without four-phonon scattering. Four-phonon collisions make 64% of the scattering of those that carry the heat.", "Half of the heat is carried by phonons below 48 cm⁻¹, and nine tenths below 242, in a spectrum that reaches 3577 and whose widest gap runs from 1271 to 2729. Half is carried by free paths of over 5.4 nm, in modes that hold 0.44% of the heat capacity. Half is carried by phonons that are faster than 2.6 km/s, and half by those that live longer than 2.1 ps. These medians follow whichever modes still carry the heat, so more scattering can raise them.", "By frequency, in steps of 50 cm⁻¹ from zero, the shares of the heat are 52, 28, 3, 4, 4, 3 and 2%, with 4% above 350. By branch, counted from the lowest at each wavevector, the first 6 carry 26, 32, 13, 5, 3 and 2%, and the other 72 together 19%.", "These are the 8 modes with the largest shares of the heat on this mesh of 210 wavevectors, each with its number of equivalent wavevectors, its frequency, speed and lifetime, and their joint share: branch 2 at q = (0, 0, 1/7), ×2, 30 cm⁻¹, 3.2 km/s, 9.2 ps, 5.0%; branch 2 at q = (0, 1/5, 1/7), ×4, 34 cm⁻¹, 3.0 km/s, 5.0 ps, 3.9%; branch 3 at q = (0, 0, 1/7), ×2, 46 cm⁻¹, 4.5 km/s, 3.3 ps, 3.6%; branch 1 at q = (1/3, 0, 0), ×2, 34 cm⁻¹, 3.2 km/s, 5.6 ps, 3.4%; branch 1 at q = (0, 0, 1/7), ×2, 29 cm⁻¹, 3.2 km/s, 5.7 ps, 3.1%; branch 2 at q = (1/3, 0, 0), ×2, 35 cm⁻¹, 3.3 km/s, 4.9 ps, 3.1%; branch 3 at q = (0, 1/5, 0), ×2, 29 cm⁻¹, 3.8 km/s, 5.0 ps, 2.8%; branch 2 at q = (1/3, 1/5, 0), ×4, 39 cm⁻¹, 3.1 km/s, 3.1 ps, 2.8%. The modes nearest Γ also stand for the longer waves that the mesh misses, so their shares, and those of the lowest frequencies, depend on the mesh. The four-phonon rates are sampled at random, so the lifetime and share of a mode that is scattered mostly that way can be far off.", "It would be 95% higher without four-phonon scattering, the same with one isotope of each element, and the same by relaxation times, which treat every collision as resisting the flow. Tunnelling between modes gives 65% of it, or 0.96 W/(m K), which is left out of the shares of the heat above. Our own correction for the longest sound waves, which phono3py's mesh samples poorly, gives 7% of the conductivity. In grains of 100 nm, whose walls scatter every phonon, it is 1.43 W/(m K), or 97% as much. That includes 0.96 W/(m K) of tunnelling, which was calculated again with the walls' scattering added to the modes' widths. Of the heat in those grains, tunnelling aside, half is carried below 52 cm⁻¹ and nine tenths below 252, and the lowest three branches carry 68%. With tunnelling, the conductivity within such a grain is 1.41 W/(m K) along a, 1.30 along b and 1.31 along c. Tunnelling isn't calculated again for the mean values without four-phonon scattering and with one isotope of each element, but is held at 0.96 W/(m K).", "By the fitted force constants, the lowest optical mode at Γ is 53 cm⁻¹, with 54% of its kinetic energy on O (34% on O4) and 44% on As (25% on As2 and 19% on As1); and the lowest mode of the waves that double the cell, at q = (1/2, 1/2, 0), is 44 cm⁻¹, with 57% of its kinetic energy on As (31% on As1 and 26% on As2) and 41% on O (13% on O4 and 12% on O5). A mode can be low because its atoms are heavy, so these shares needn't show which atom is held most loosely.", "At 600 K its phonons are strongly damped. Heat then also shifts their frequencies, which is left out, and can change the value by a third or more. The widths and the four-phonon share may be too high, and the conductivity too low, since the crystal has stiff bonds, with phonons up to 3577 cm⁻¹, and where such bonds swing, as in a molecular ion, this method can overstate four-phonon scattering. Hydrogen's zero-point motion is large, and its effect on the force constants is left out. In our test, r²SCAN gave LiH 1.5 times its measured conductivity, and NaH 3 times a pressed pellet's.", "A separate calculation of its harmonic spectrum, by frozen waves, found no imaginary mode at its own wavevectors."]}, "run_times": {"this_property": ["Drawing of randomly displaced supercells: 3 s on 4 vCPUs (Intel Xeon).", "r²SCAN single point, 74 runs: from 6 s (78 atoms, 6 k-points) to 27 s (130 atoms, 2×2×2 k-mesh) on 16 vCPUs (AMD EPYC), summing to 15 min.", "r²SCAN DFPT permittivity and Born charges with their ground state (26 atoms, 36 k-points, further k-points of its own for the field's response): 16 s on 16 vCPUs (AMD EPYC).", "phono3py and FourPhonon, phonon Boltzmann transport with three-phonon scattering and randomly sampled four-phonon processes, after a fit of force constants to given forces (26 atoms, 210 three-phonon q-points): 6.7 min on 16 vCPUs (AMD EPYC).", "Together these used 5.8 vCPU-hours."]}}